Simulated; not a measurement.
{"formula": "RhPtAgSn", "space_group": "F-43m", "property": "relaxed structure and formation energy", "method": {"name": "r²SCAN", "program": "our DFT code", "known_error": "On alloys and other crystals with few anions or none in our tests, it missed measured formation enthalpies by 0.05 eV per atom and volumes by 1.5% on average. Its competing phases and elements may have used any of our builds. Put on one zero, their energies agreed within 0.13 meV per atom in nine of ten, but about one magnetic run in fifty ended in another state."}, "notes": ["A learned potential took the relaxation's first steps, and DFT finished it. No distortion of lower symmetry was looked for, except any that an order of spins or orbitals brings, so the crystal may be unstable against one.", "The values with spin–orbit coupling rest on a further run, with no atom moved. All the others leave it out. In our tests on six compounds, our DFT code and VASP differed by 0.01 eV per atom on average in the coupling's effect on the formation energy.", "The hull is built from a list of measured and predicted phases of these elements, in the same method. Most of those were relaxed by a learned potential and then loosely by DFT, which in a few left the potential's cell as it was.", "In our tests the cohesive energies of 22 transition metals missed by 0.4 eV per atom on average, and a compound carries its elements' errors in proportion.", "The states at the Fermi level are averaged over about 0.1 eV.", "The formation energy is relative to fcc Rh, fcc Pt, fcc Ag and grey Sn.", "Our list of phases has no other structure of this formula, so none was compared.", "r²SCAN puts grey tin, the reference for Sn, about 0.1 eV per atom too far below white tin, the metal (against the real difference in Mehl et al., arXiv:2010.07168). So a metal's formation energy can be about 0.1 eV too high for each Sn atom, as our fit to measured intermetallics also finds, with a wide scatter. That changes its energy above the hull only where elemental Sn is a competing phase."], "caution": "Some of these results are doubtful; see the notes after them.", "values": {"formation_energy_eV_per_atom": -0.24, "energy_above_hull_meV_per_atom": 83, "cohesive_energy_eV_per_atom": 4.55, "band_gap_eV": 0.0, "states_at_fermi_level_per_eV_per_atom": 0.64, "unenhanced_sommerfeld_coefficient_mJ_per_K2_per_mol_of_atoms": 1.51, "density_g_per_cm3": 13.29, "volume_Å3_per_atom": 16.38, "magnetic_order": "none", "formation_energy_with_spin_orbit_eV_per_atom": -0.219, "band_gap_with_spin_orbit_eV": 0.0, "states_at_fermi_level_with_spin_orbit_per_eV_per_atom": 0.65, "dimensions_of_bonding": 3, "is_polar": false, "nearest_neighbours_Å": {"Pt–Ag": 2.77, "Rh–Ag": 2.77, "Rh–Sn": 2.77}, "neighbours": {"Rh": "4 Ag at 2.77 Å, 4 Sn at 2.77 Å and 6 Pt at 3.20 Å", "Pt": "4 Ag at 2.77 Å, 4 Sn at 2.77 Å and 6 Rh at 3.20 Å", "Ag": "4 Pt at 2.77 Å, 4 Rh at 2.77 Å and 6 Sn at 3.20 Å", "Sn": "4 Rh at 2.77 Å, 4 Pt at 2.77 Å and 6 Ag at 3.20 Å"}, "lowest_mixture_of_other_formulas": [{"formula": "Pt2RhSn", "space_group": "P4/mmm", "share_of_atoms": 0.4, "formation_energy_eV_per_atom": -0.384, "structure_is_from": "OQMD"}, {"formula": "Ag", "share_of_atoms": 0.25}, {"formula": "RhPtSn2", "space_group": "P-3m1", "share_of_atoms": 0.2, "formation_energy_eV_per_atom": -0.565, "structure_is_by_analogy": true}, {"formula": "Rh2Sn", "space_group": "Pnma", "share_of_atoms": 0.15, "formation_energy_eV_per_atom": -0.373, "structure_is_from": "the Materials Project"}], "energy_above_that_mixture_meV_per_atom": 83}, "structure": {"cell": {"a": 6.4}, "sites": [["Rh", "4a", 0, 0, 0], ["Pt", "4b", 0.5, 0.5, 0.5], ["Ag", "4c", 0.25, 0.25, 0.25], ["Sn", "4d", 0.75, 0.75, 0.75]], "relaxed_in": "r²SCAN", "before_relaxation": {"source": "a calculated one from the Alexandria database", "space_group": "F-43m", "cell": {"a": 6.461}, "sites": [["Rh", "4a", 0, 0, 0], ["Pt", "4b", 0.5, 0.5, 0.5], ["Ag", "4c", 0.25, 0.25, 0.25], ["Sn", "4d", 0.75, 0.75, 0.75]]}}, "notes_on_the_results": {"notes": ["In a separate calculation of its elastic constants at 0 K, a strain lowered the structure's energy, so it came out mechanically unstable. These values are for it undistorted.", "Weak moments appear on a coarse mesh of k-points, but not on the finest."]}, "run_times": {"relaxation_and_ground_state": ["The learned potential PET-MAD, first guess at the structure, which DFT may not use (4 atoms): 11 s on 4 vCPUs (AMD EPYC).", "Our DFT code, r²SCAN single point, 6 runs: from 5 s (4 atoms, 8×8×8 k-mesh, light settings) to 27 s (8 atoms, 256 k-points, spin-polarised, light settings) on 4 vCPUs (Intel Xeon), summing to 77 s.", "Our DFT code, r²SCAN relaxation, 3 runs (4 atoms): from 14 s (8×8×8 k-mesh, spin-polarised, 4 steps) to 17 s (15×15×15 k-mesh, 2 steps) on 4 vCPUs (Intel Xeon), summing to 46 s.", "Our DFT code, r²SCAN relaxation, 2 runs (4 atoms, 15×15×15 k-mesh, spin-polarised, 2 steps): 12 to 16 s each on 16 vCPUs (Intel Xeon).", "Our DFT code, r²SCAN single point with band energies (4 atoms, 9×9×9 k-mesh, bands at 132 k-points): 13 s on 4 vCPUs (Intel Xeon).", "Our DFT code, r²SCAN single point with density of states (4 atoms, 13×13×13 k-mesh): 13 s on 4 vCPUs (Intel Xeon).", "Our DFT code, r²SCAN+SOC single point with density of states (4 atoms, 13×13×13 k-mesh): 17 s on 16 vCPUs (Intel Xeon).", "Together these used 23 vCPU-minutes."]}}